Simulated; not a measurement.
{"formula": "BaAuS6", "space_group": "P-1", "property": "one free layer's structure and bands, and the energy to peel it off the crystal", "method": {"name": "r²SCAN+rVV10, with HSE06 for the gap that is marked so", "program": "dft", "known_error": "Layers with moments or a Hubbard U are all but untested against measurement, and in our tests of r²SCAN+rVV10 on others its exfoliation energies lay within the wide scatter of measurements for three crystals and 35% under the one measurement for a fourth, the gaps of 11 monolayers were on average a fifth narrower than tunnelling spectra give on a substrate (which itself narrows them), and the ionisation energies of three dichalcogenides were within 0.15 eV of the usual values on a substrate, so that with the narrow gaps their affinities came out 0.4 to 0.6 eV too large, while wide-gap BN's ionisation energy was 1.5 eV too small. Those tests were all without HSE06."}, "notes": ["The gap is called direct or indirect in the zone of the layer's magnetic cell.", "Here k is in the reciprocal vectors of the layer's cell.", "The layer's other figures leave out spin–orbit coupling.", "The free layer keeps the order of spins that it has within the crystal, and no other was tried.", "The shortest contact between the crystal's layers is S–S.", "The layer was relaxed with about 14 Å of vacuum between its images, keeping its symmetry, and wasn't tested for distortions or unstable vibrations. Its cell is converged to about 0.3% by its stress, with any steps made between relaxations in fixed cells.", "The space group and the ground state are the bulk crystal's, as are the sizes of the errors in the later notes, though their warnings about the method hold for the layer too.", "The remaining notes are on the crystal's structure and ground state.", "r²SCAN+rVV10 can choose the wrong magnetic order, or give one to a crystal that really has none."], "caution": "Some of these results are doubtful; see the notes after them.", "structure": {"free_layer": {"layer_group_in_its_standard_setting": "p-1", "cell": {"a": 6.132, "b": 11.289, "gamma": 94.32}, "columns": ["element", "x", "y", "height_Å", "moment_within_its_sphere_μB"], "atoms": [["Ba", 0.0, 0.0, 0.0, 0.0], ["Ba", 0.0, 0.5, 0.0, 0.0], ["Au", 0.5, 0.25, 0.0, 0.01], ["Au", 0.5, 0.75, 0.0, -0.01], ["S", 0.7226, 0.3132, -1.909, 0.06], ["S", 0.7226, 0.8132, -1.909, -0.06], ["S", 0.016, 0.2493, -1.624, 0.15], ["S", 0.016, 0.7493, -1.624, -0.15], ["S", 0.5107, 0.0551, -0.847, 0.0], ["S", 0.5107, 0.5551, -0.847, 0.0], ["S", 0.4893, 0.4449, 0.847, 0.0], ["S", 0.4893, 0.9449, 0.847, 0.0], ["S", 0.984, 0.2507, 1.624, 0.15], ["S", 0.984, 0.7507, 1.624, -0.15], ["S", 0.2774, 0.1868, 1.909, 0.06], ["S", 0.2774, 0.6868, 1.909, -0.06]], "relaxed_in": "r²SCAN+rVV10"}, "bulk_crystal": {"cell": {"a": 5.642, "b": 6.022, "c": 6.286, "alpha": 108.86, "beta": 104.1, "gamma": 92.04}, "sites": [["Ba", "1a", 0, 0, 0], ["Au", "1e", 0.5, 0.5, 0], ["S", "2i", 0.1504, 0.561, 0.1517], ["S", "2i", 0.2813, 0.1584, 0.6624], ["S", "2i", 0.4134, 0.8661, 0.7003]], "relaxed_in": "r²SCAN+rVV10", "starting_structure": "a calculated one from the Alexandria database"}}, "values": {"exfoliation_energy_meV_per_Å2": 29.1, "exfoliation_energy_meV_per_atom": 124, "layer_band_gap_eV": 0.1, "layer_gap_is_direct": false, "layer_least_direct_gap_eV": 0.26, "layer_valence_top_at": "k = (0, 0.5)", "layer_conduction_bottom_at": "a point near k = (0.39, −0.01)", "layer_band_gap_hse06_eV": 0.37, "layer_band_gap_with_spin_orbit_eV": 0.1, "layer_ionisation_energy_eV": 5.6, "layer_electron_affinity_eV": 5.5, "layer_magnetic_order": "antiferromagnetic", "layer_thickness_between_outermost_nuclei_Å": 3.82, "layer_strain_when_freed_percent": {"least": -1.4, "greatest": 3.0}, "layer_spacing_in_the_crystal_Å": 5.73, "shortest_contact_between_layers_Å": 3.15}, "ground_state": {"method": "r²SCAN+rVV10", "program": "dft", "energy_above_hull_meV_per_atom": 97, "magnetic_order": "antiferromagnetic"}, "notes_on_the_results": {"notes": ["Where the edges lie is less sure than the gap, since other valleys may come close.", "In HSE06, by the DFT code, at the same positions and without spin–orbit coupling, the layer's gap is 0.37 eV. The crystal's gap in HSE06 is 0.58 eV.", "In the DFT code's r²SCAN+rVV10, the layer's gap is 0.10 eV with spin–orbit coupling and 0.10 eV without. The gaps alone don't show whether it has inverted the bands. The run with the coupling was started with the spins along the layer's normal.", "The cell given is the layer's magnetic one, with 2 times the area of its chemical cell.", "The remaining notes are on the crystal's structure and ground state.", "Only some starts reach its moments, and DFT often gives such a metal moments that the real one lacks, so this one's may not be real.", "In r²SCAN+rVV10, a gap as narrow as this crystal's is often half the real one, or less."]}, "run_times": {"this_property": ["r²SCAN+rVV10 single point, 12 runs (16 atoms, spin-polarised): from 34 s (45 k-points, cell with vacuum) to 1.9 min (540 k-points) on 16 vCPUs, summing to 13 min.", "r²SCAN+rVV10 relaxation in a fixed cell, 6 runs (16 atoms, 45 k-points, spin-polarised, cell with vacuum): from 26 s (6 steps) to 46 s (8 steps) on 16 vCPUs, summing to 4.0 min.", "r²SCAN+rVV10 single point with band energies, 9 runs (16 atoms, spin-polarised, cell with vacuum): from 22 s (12 k-points, bands at 16 k-points) to 1.7 min (15 k-points, bands at 126 k-points) on 16 vCPUs, summing to 9.0 min.", "HSE06 single point with band energies, 2 runs (16 atoms, 4 k-points, spin-polarised, cell with vacuum): 84 s (bands at 5 k-points) and 2.0 min (bands at 10 k-points) on 32 vCPUs (Intel Xeon).", "HSE06 single point with band energies, 5 runs (16 atoms, 24 k-points, spin-polarised): from 61 s to 71 s (both of those: bands at 15 k-points) on 16 vCPUs, summing to 5.5 min.", "r²SCAN+rVV10+SOC single point with band energies, 2 runs (16 atoms, 12 k-points, cell with vacuum): 58 s (bands at 16 k-points) and 90 s (with a search for the band edges over many further k-points) on 16 vCPUs (Intel Xeon).", "Together these used 11 vCPU-hours."]}}